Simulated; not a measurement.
{"formula": "Cs2CuCl4", "space_group": "Pnma", "property": "sound speeds, the Debye temperature, and rough estimates of the thermal conductivity", "method": {"name": "Christoffel's equation for sound, starting from the crystal as relaxed in AM05", "program": "VASP 6.6.1", "in_general": "The elastic constants, from strained cells in the ground state's own method, give the speeds and the Debye temperature. Cahill's model gives the conductivity of a glass, and Slack's formula a rough one for the crystal, with no scattering calculated and the anharmonicity guessed from Poisson's ratio. In our test on 51 measured crystals, with r²SCAN's elastic constants, Slack's was typically off by a factor of 2.6, either way. The ground state's own program gives the stresses. Our own scripts fit the elastic constants to them, and apply the published formulas."}, "caution": "Some of these results are doubtful; see the notes after them.", "structure": {"cell": {"a": 9.986, "b": 7.735, "c": 12.423}, "sites": [["Cs", "4c", 0.0124, 0.25, 0.1738], ["Cs", "4c", 0.1314, 0.25, 0.5997], ["Cu", "4c", 0.2306, 0.25, 0.9167], ["Cl", "4c", 0.0125, 0.25, 0.8745], ["Cl", "4c", 0.3459, 0.25, 0.0718], ["Cl", "8d", 0.2165, 0.0145, 0.3618]], "relaxed_in": "AM05", "starting_structure": "a measured one from the Crystallography Open Database"}, "values": {"longitudinal_sound_speed_of_a_polycrystal_in_km/s": null, "shear_sound_speed_of_a_polycrystal_in_km/s": null, "Debye_mean_of_the_sound_speeds_in_km/s": null, "highest_sound_speed_in_any_direction_in_km/s": null, "lowest_sound_speed_in_any_direction_in_km/s": null, "acoustic_impedance_of_a_polycrystal_in_MRayl": null, "Debye_temperature_from_the_elastic_constants_in_K": null, "least_lattice_thermal_conductivity_at_300_K_by_Cahill's_model_in_W/(m_K)": null, "lattice_thermal_conductivity_at_300_K_by_Slack's_formula_in_W/(m_K)": null}, "notes_on_the_results": {"notes": ["Sound, from the elastic constants by VASP's AM05: there are no speeds to give.", "Stiffness: a strain of about 1% moves atoms by up to 0.16 Å, too far for the stresses to be taken as linear in it, so there are no reliable elastic constants. The crystal is very soft along that motion, or unstable. Atoms of the site Cl2 move furthest, one of them roughly along b, under the strain ε₁ = +1%, ε₄ = +1.5% (x along a and y in the plane of a and b).", "A linear fit to the stresses all the same gives, in GPa, C₁₁ = 13.9, C₁₂ = 5.9, C₁₃ = 7.9, C₂₂ = 16.7, C₂₃ = 6.0, C₃₃ = 14.4, C₄₄ = −4.7, C₅₅ = 4.0, C₆₆ = −0.1 (atoms relaxed under strains of about 1%, x along a and y in the plane of a and b). By those the crystal would be mechanically unstable. These numbers may be far off, and don't count as results."]}, "run_times": {"this_calculation": ["The learned potential PET-OMat, finite-difference Hessian to precondition DFT's relaxation, 7 runs (28 atoms): 12 to 14 s each on 4 vCPUs (AMD EPYC), summing to 93 s.", "VASP, AM05 relaxation in a fixed cell for the elastic constants, 7 runs (28 atoms, 240 k-points, spin-polarised): from 81 min (3 steps) to 8.8 h (8 steps) on 32 vCPUs, summing to 34 h.", "Together these used 1075 vCPU-hours."]}}